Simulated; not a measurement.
{"formula": "Fe5Si", "space_group": "Cmmm", "property": "plasma frequency and Fermi velocity", "method": {"name": "r²SCAN", "program": "The DFT code and BoltzTraP2 26.3.1", "known_error": "In our tests on 28 metals, its plasma frequencies missed the measured ones by 13% in the median and were mostly too high, most of all in the magnets Fe and FeSn, at 1.7 and 2.6 times the measured."}, "notes": ["BoltzTraP2 interpolated the bands from 456 irreducible k-points. The sums over the Fermi surface are at 300 K, without spin–orbit coupling. The plasma frequency is Drude's, unscreened. All electrons are taken to have one mean free path λ, which isn't calculated. Correlations that make electrons heavier are left out.", "These are the figures of the magnetic order that is given, and can change much with that order.", "The remaining notes are on the crystal's structure and ground state.", "r²SCAN puts the magnetic metals Cr, Fe and Co too low in energy beside many of their compounds, so one that has been made can seem unstable, most of all where that element is among its competing phases.", "r²SCAN can give a metal moments that are too large, or that the real one lacks, and can choose the wrong order."], "caution": "The crystal's structure or ground state is in some doubt; see the notes after the results.", "structure": {"cell": {"a": 3.904, "b": 11.68, "c": 3.041}, "sites": [["Fe", "2a", 0, 0, 0], ["Fe", "4i", 0, 0.3341, 0], ["Fe", "4j", 0, 0.1637, 0.5], ["Si", "2c", 0.5, 0, 0.5]], "relaxed_in": "r²SCAN", "starting_structure": "a calculated one from the Alexandria database"}, "values": {"plasma_frequency_eV": 5.06, "rms_fermi_velocity_1e5_m_per_s": 4.51, "resistivity_times_mean_free_path_1e-16_ohm_m2": 10.3, "lowest_plasma_frequency_eV": 4.6, "highest_plasma_frequency_eV": 5.42, "resistivity_times_mean_free_path_along_best_axis_1e-16_ohm_m2": 8.96, "resistivity_times_mean_free_path_along_worst_axis_1e-16_ohm_m2": 13.1, "spin_polarisation_of_current_percent": 59}, "ground_state": {"method": "r²SCAN", "program": "dft", "energy_above_hull_meV_per_atom": 30, "magnetic_order": "ferromagnetic"}, "notes_on_the_results": {"notes": ["The plasma frequency is 5.42 eV along a, 5.14 along c and 4.60 along b, with a root mean square of 5.06.", "The resistivity times λ is 8.96 × 10⁻¹⁶ Ω m² along a, 9.74 along c and 13.1 along b, with a harmonic mean of 10.3.", "The mean plasma frequency is 4.52 eV for the majority spin and 2.29 eV for the minority spin, which add in squares. In these sums the two spins have 0.18 and 0.38 states per eV and atom, with root-mean-square velocities of 7.04 and 2.49 × 10⁵ m/s. With one relaxation time, the current's spin polarisation is 59%, in favour of the majority spin.", "The remaining notes are on the crystal's structure and ground state.", "Another structure of this formula, one from Alexandria in space group P-3m1, lies 29 meV per atom below the crystal."]}, "run_times": {"this_property": ["r²SCAN single point with band energies, 3 runs (6 atoms, 1,188 k-points, spin-polarised): from 12 s (bands at 190 k-points) to 16 s (bands at 320 k-points) on 16 vCPUs (AMD EPYC), summing to 40 s.", "BoltzTraP2, band interpolation and Boltzmann transport, 2 runs (6 atoms, 10 bands): 16 s (456 irreducible k-points) and 20 s (190 irreducible k-points) on 4 vCPUs (AMD EPYC).", "Together these used 13 vCPU-minutes."]}}